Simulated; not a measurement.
{"formula": "MoTeO6", "space_group": "R-3", "property": "point defect", "of": {"defect": "Tb on Mo's site"}, "method": {"name": "DD-RSH-CAM supercell at one k-point, with the atoms held where r²SCAN left them after a search in PBEsol, and corrected for its size, with the 4f electrons of Tb held in the core, as many as Tb³⁺ has", "program": "VASP 6.6.1, with our DFT code for the band gap and the permittivities, and pydefect 0.10.1 for the correction", "known_error": "This sort of defect wasn't checked systematically, but donors' levels deeper than 0.1 eV were 0.4 eV from measured ones on average, and anion vacancies' 0.2 eV; any level at which the 4f shell of Tb gains or loses an electron is missing, and so is any charge that needs one."}, "notes": ["Charges from +3 to −3 were calculated, in a supercell of 64 atoms whose images lie 10.1 Å apart. There, at one mean-value k-point, away from Γ, VASP relaxed 29 defect structures with PBEsol, and then, with r²SCAN, the best at each charge that the defect held. A relaxation stops, often at its first step in the second functional, once it is predicted to gain under 4 meV more in the first or 8 meV in the second, and that gain is counted. One that runs out of steps may have up to 50 meV left. The size correction (after Kumagai and Oba) uses a static permittivity of 50 to 61 by axis.", "This Tb has no valence electron left to give once the defect's charge is −3, so at +1 and +3 the further holes are on the host's atoms. Only the nearest neighbours are listed, so longer bonds may be left out.", "The remaining notes are on the crystal's structure and ground state.", "The gap in r²SCAN is typically 20 to 30% too narrow, by our tests."], "caution": "Some of these results are doubtful; see the notes after them.", "structure": {"cell": {"a": 5.05, "c": 13.12}, "sites": [["Mo", "3a", 0, 0, 0], ["Te", "3b", 0, 0, 0.5], ["O", "18f", -0.0002, 0.3927, 0.2506]], "relaxed_in": "r²SCAN", "starting_structure": "a calculated one from the Alexandria database"}, "values": {"host_band_gap_eV": 3.47, "stable_charges": null, "transition_levels": [{"charges": "+3/+1", "above_valence_band_eV": 2.17, "below_conduction_band_eV": 1.3}, {"charges": "+1/-3", "above_valence_band_eV": null, "below_conduction_band_eV": null}]}, "ground_state": {"method": "r²SCAN", "program": "our DFT code", "energy_above_hull_meV_per_atom": 56, "magnetic_order": "none"}, "notes_on_the_results": {"notes": ["VASP then ran DD-RSH-CAM on seven of the defect's structures and on the perfect cell, with the atoms held. Those are the states that were stable in r²SCAN or might become so, and the hybrid hasn't tested any other charge. The valence-band top is the perfect cell's highest level, moved by r²SCAN's step from its k-point to the true top, and the gap of 3.5 eV is DD-RSH-CAM's by our DFT code. These values leave out spin–orbit coupling, which hardly changes the ground state's gap. DD-RSH-CAM's share of exact exchange falls from 100% at short range to 16% at long range, which is the inverse of the crystal's electronic permittivity, and is half way between at 0.4 Å. Where a band edge is made of d levels whose shell isn't full, DD-RSH-CAM's gap can be far too wide: by 1 to 3 eV in the monoxides from MnO to NiO (Liu et al., 2020, J. Phys.: Condens. Matter 32, 015502). In our tests it is 0.7 eV too wide in TiO₂, whose shell is empty, and in LiCoO₂, whose cobalt has no moment, it is 6.5 eV where HSE06 gives 4.2.", "As the Fermi level rises through the gap, the defect's charge seems to go from +3 to +1, then −3. (+3/+1) lies 2.17 eV above the valence-band top and 1.30 eV below the conduction-band bottom. It takes more than one electron at once (negative U), and there the charge +2 lies 0.35 eV higher. (+1/−3) isn't settled: at a charge of 0, not every starting structure settled in the search for a distortion that traps its electron. Whatever that state's energy, the charges +1 and −1 cross 3.10 eV above the valence-band top and 0.36 eV below the conduction-band bottom, so the donor level is at least that deep. The charge of −3 may not be stable at all, since the state at a charge of 0 may lie lower.", "Counting from the valence-band top, the study from r²SCAN's energies, in HSE06's gap of 2.9 eV, has (+3/+1) at 1.57 eV; (+1/−3) unsettled at 1.67 eV. That puts (+3/+1) 1.31 eV below HSE06's conduction-band bottom.", "At a charge of −3, it has 6 O at 2.16 Å, where Mo had 6 O at 1.90 Å. At a charge of +1, it has 6 O at 2.09 to 2.54 Å, where Mo had 6 O at 1.90 Å, and lies 0.3 Å off the site, and one O atom has moved 2.1 Å off its site, and two O have formed a bond of 1.42 Å. At a charge of +3, it has 5 O at 2.10 to 2.43 Å, where Mo had 6 O at 1.90 Å (of which 1 O is now 2.57 Å away), and lies 0.3 Å off the site, and one O atom has moved 2.1 Å off its site, and two O have formed a bond of 1.41 Å.", "At a charge of +2, DD-RSH-CAM leaves a force of 1.9 eV/Å, net of any in the perfect cell, on an atom of a localised state that misses being stable by 0.35 eV, so that state might gain up to some tenths of an eV by relaxing.", "The 4f electrons of Tb are held in the core, so any band edge, level or trapping that they would bring is left out. Not every starting structure settled in the search for a distortion that traps an electron at a charge of +1, so a lower state at a charge of 0 may have been missed.", "These further numbers aren't settled. By DD-RSH-CAM's own states, at +3, +2, +1, 0, −1, −2 and −3, (+1/−3) lies 1.17 eV below the conduction-band bottom, and (+1/0) lies 1.17 eV inside the conduction band."]}, "run_times": {"this_property": ["Our DFT code, r²SCAN DFPT permittivity and Born charges with their ground state (8 atoms, 162 k-points, further k-points of its own for the field's response): 12 s on 16 vCPUs (AMD EPYC).", "Our DFT code, RPA@r²SCAN dielectric matrix at one q-point with its ground state (8 atoms, 9 k-points, 867 empty bands, 150 eV screening cutoff): 19 s on 4 vCPUs (Intel Xeon).", "Our DFT code, DD-RSH-CAM single point (8 atoms, 98 k-points): 28 s on 16 vCPUs (Intel Xeon).", "Our DFT code, DD-RSH-CAM's screened stand-in single point with band energies (8 atoms, 98 k-points, bands at 3 k-points): 54 s on 16 vCPUs (Intel Xeon).", "Our DFT code, r²SCAN single point (8 atoms, 98 k-points): 6 s on 4 vCPUs (Intel Xeon).", "Our DFT code, HSE06 single point with band energies (8 atoms, 98 k-points, bands at 3 k-points): 28 s on 16 vCPUs (Intel Xeon).", "Our DFT code, r²SCAN single point with band energies (8 atoms, 6×6×6 k-mesh, bands at 4 k-points): 7 s on 4 vCPUs (Intel Xeon).", "Our DFT code, r²SCAN DFPT Γ-point phonons, permittivity and Born charges with their ground state (8 atoms, 162 k-points, further k-points of its own for the field's response): 69 s on 16 vCPUs (Intel Xeon).", "pydefect, finite-size charge corrections, 37 runs: 2 to 3 s each on 4 vCPUs, summing to 90 s.", "Its runs, timed or not, include those on the perfect crystal, and the semilocal search for the defect's structures."]}}